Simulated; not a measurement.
{"formula": "Ba2PdS3", "space_group": "Immm", "property": "plasma frequency and Fermi velocity", "method": {"name": "r²SCAN+rVV10", "program": "The DFT code and BoltzTraP2 26.3.1", "known_error": "In our tests on 28 metals, its plasma frequencies missed the measured ones by 13% in the median and were mostly too high, most of all in the magnets Fe and FeSn, at 1.7 and 2.6 times the measured."}, "notes": ["BoltzTraP2 interpolated the bands from 554 irreducible k-points. The sums over the Fermi surface are at 300 K, without spin–orbit coupling. The plasma frequency is Drude's, unscreened. All electrons are taken to have one mean free path λ, which isn't calculated. Correlations that make electrons heavier are left out."], "caution": "Some of these results are doubtful; see the notes after them.", "structure": {"cell": {"a": 4.353, "b": 4.744, "c": 15.554}, "sites": [["Ba", "4i", 0, 0, 0.3553], ["Pd", "2a", 0, 0, 0], ["S", "2d", 0.5, 0, 0.5], ["S", "4i", 0, 0, 0.1541]], "relaxed_in": "r²SCAN+rVV10", "starting_structure": "a calculated one from the Open Quantum Materials Database"}, "values": {"plasma_frequency_eV": 1.43, "rms_fermi_velocity_1e5_m_per_s": 2.47, "resistivity_times_mean_free_path_1e-16_ohm_m2": 80.9, "lowest_plasma_frequency_eV": 0.46, "highest_plasma_frequency_eV": 2.36, "resistivity_times_mean_free_path_along_best_axis_1e-16_ohm_m2": 33.0, "resistivity_times_mean_free_path_along_worst_axis_1e-16_ohm_m2": 560}, "ground_state": {"method": "r²SCAN+rVV10", "program": "dft", "energy_above_hull_meV_per_atom": 51, "magnetic_order": "none"}, "notes_on_the_results": {"notes": ["The plasma frequency is 2.36 eV along b, 0.61 along a and 0.46 along c, with a root mean square of 1.43.", "The resistivity times λ is 33.0 × 10⁻¹⁶ Ω m² along b, 200 along a and 560 along c, with a harmonic mean of 80.9.", "Its free electrons move almost only along one direction. Such a metal often opens a gap by a Peierls distortion, which needs a larger cell or less symmetry than the relaxation allows."]}, "run_times": {"this_property": ["r²SCAN+rVV10 single point with band energies (6 atoms, 288 k-points, bands at 93 k-points): 14 s on 4 vCPUs (AMD EPYC).", "r²SCAN+rVV10 single point with band energies, 4 runs (6 atoms, 288 k-points): from 5 s (bands at 249 k-points) to 10 s (bands at 320 k-points) on 16 vCPUs (AMD EPYC), summing to 30 s.", "BoltzTraP2, band interpolation and Boltzmann transport, 3 runs (6 atoms, 4 bands): from 3 s (93 irreducible k-points) to 4 s (554 irreducible k-points) on 4 vCPUs (AMD EPYC), summing to 10 s.", "Together these used 9.6 vCPU-minutes."]}}